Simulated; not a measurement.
{"conductor": "CoSi (B20)", "space_group": "P2_13 (198)", "shape": "a free-standing wire along [111]", "atoms_in_the_bare_cut's_repeat": "Co27Si27", "nominal_diameter_nm_at_r²SCAN's_lattice": 0.98, "series": ["The wires of CoSi (B20) along [111]"], "about": "The ballistic conductance counts the channels that are open along the current, with the atoms at rest. It's the most that this perfect periodic structure could pass, with ideal contacts, and isn't a resistivity: a real line conducts far less once it's longer than a mean free path, and roughness can scatter its surface's states most.", "method": "Plane-wave PAW DFT in VASP, in r²SCAN, PBEsol and RPBE, at 450 eV, with the datasets Si and Co, about 11 Å of vacuum and no dipole correction. The structure is r²SCAN's, and in PBEsol and RPBE it's scaled evenly to that method's own bulk volume, without being relaxed again. The self-consistent run, which gives the work function, has a Gaussian smearing of 0.06 eV, and k-points that span 60 Å or more. In its fixed potential we took the bands and their slopes at 33 k-points in r²SCAN, on a mesh that is 3 times as fine near the Fermi level. Our own script then continued each level linearly across its cell of that mesh, found the chemical potential at 300 K, and averaged the number of open channels over the electrons' energies. The bulk's values are calculated likewise, along the same direction. The nominal diameter and cross-section are those of a cylinder that holds the conductor's atoms at the bulk's mean volume for an atom. The excess energy is at 0 K, over as much of the bulk crystal as its atoms make. 1 fΩ m² is 10⁻¹⁵ Ω m², and one quantum is 77.5 µS.", "structure_found_by": "Of the round cuts of about this diameter through the crystal, we took the one that breaks the fewest bonds for its girth and keeps near the formula, by a count of bonds and not by DFT. It keeps r²SCAN's bulk lattice along its axis, in the shortest repeat. PBEsol relaxed all its atoms, both as cut and from a shaken start with no symmetry. The shaken one ended no lower, to within 14 meV, so r²SCAN then relaxed the other. Longer repeats and other packings weren't searched, so it needn't be the lowest form, and a real wire might reconstruct or break up. r²SCAN's relaxation has 0.1 eV of smearing, and k-points that span 40 Å or more. With those it also tried a start with parallel moments and one with mixed signs. The cell is 2.070 eV lower with moments, so it was relaxed again with them, and the other methods start from those. Each method's final run also started from larger moments, whose state is taken, with no further relaxation, if it's over 3 meV lower. Another magnetic order may be lower still.", "tests": "Our sums gave free electrons' exact conductance within 1% in one, two and three dimensions, but they can miscount at a node or a small gap, usually upwards, unless the mesh there is very fine. Several metals' bulk conductances are within about 1% of those that a second code, our DFT code, gave by another method, and CoSi's and CuAl2's within 3%. A finer mesh moved most tested bulks' by at most about 1%. In six wires, of Cu, Ru, Mo, NiAl, CoSi and NbAs, a cutoff of 600 eV, 5 Å more vacuum or denser k-points in the self-consistent run moved r²SCAN's conductance by at most 1.3%, its excess energy by 0.2% and its work function by 0.09 eV (2%). Two other settings matter more. ", "lab_check": "The conductance hasn't been checked against measurements. The work functions missed our check, on 24 clean faces of ten elements, in films of 1.5 nm or more, against Derry, Kern and Worth's recommended values (as arXiv:1902.07811 quotes them). On average r²SCAN's were 0.28 eV (5.9%) off, PBEsol's 0.20 eV (4.2%) and RPBE's 0.41 eV (8.7%), mostly too low, where our mark was 5%. Their changes between faces were 38 to 43% off, against a mark of 35%, though about 89% had the right sign.", "doubts": ["Some of these results are doubtful; see the notes after them."], "results": {"r²SCAN": {"ballistic_conductance_along": {"[111]": {"in_quanta_of_2e2_over_h": 0.945, "per_area_of_the_cross_section_per_fOhm_m2": 0.0978, "the_bulk's_per_fOhm_m2": 0.0674, "over_the_bulk's": 1.45, "quanta_with_the_chemical_potential_shifted_by_eV": {"-0.2": 0.995, "-0.1": 0.753, "+0.1": 1.32, "+0.2": 1.6}, "percent_in_the_up_spin": 91, "conductivity_over_the_bulk's_if_all_states_had_one_lifetime": 1.15}}, "density_of_states_at_the_chemical_potential_per_eV_and_atom_of_the_conductor": 0.197, "the_bulk's_density_of_states": 0.141, "work_function_eV": 4.72, "excess_energy_eV_per_atom": 0.67, "excess_energy_per_nominal_surface_J_m2": 2.49, "moments_in_the_atoms'_spheres_muB": {"least": -0.82, "most": 1.52, "sum": 15.95}}, "PBEsol": {"lengths_scaled_by": 1.0007, "ballistic_conductance_along": {"[111]": {"in_quanta_of_2e2_over_h": 1.32, "per_area_of_the_cross_section_per_fOhm_m2": 0.136, "the_bulk's_per_fOhm_m2": 0.0779, "over_the_bulk's": 1.75, "quanta_with_the_chemical_potential_shifted_by_eV": {"-0.2": 1.93, "-0.1": 1.7, "+0.1": 1.2, "+0.2": 1.44}, "percent_in_the_up_spin": 51, "conductivity_over_the_bulk's_if_all_states_had_one_lifetime": 0.727}}, "density_of_states_at_the_chemical_potential_per_eV_and_atom_of_the_conductor": 0.664, "the_bulk's_density_of_states": 0.159, "work_function_eV": 4.74, "excess_energy_eV_per_atom": 0.76, "excess_energy_per_nominal_surface_J_m2": 2.82, "moments_in_the_atoms'_spheres_muB": {"least": -0.03, "most": 1.13, "sum": 8.48}}, "RPBE": {"lengths_scaled_by": 1.0161, "ballistic_conductance_along": {"[111]": {"in_quanta_of_2e2_over_h": 1.14, "per_area_of_the_cross_section_per_fOhm_m2": 0.114, "the_bulk's_per_fOhm_m2": 0.0771, "over_the_bulk's": 1.48, "quanta_with_the_chemical_potential_shifted_by_eV": {"-0.2": 1.52, "-0.1": 1.18, "+0.1": 1.17, "+0.2": 1.75}, "percent_in_the_up_spin": 47, "conductivity_over_the_bulk's_if_all_states_had_one_lifetime": 0.718}}, "density_of_states_at_the_chemical_potential_per_eV_and_atom_of_the_conductor": 0.523, "the_bulk's_density_of_states": 0.172, "work_function_eV": 4.56, "excess_energy_eV_per_atom": 0.599, "excess_energy_per_nominal_surface_J_m2": 2.16, "moments_in_the_atoms'_spheres_muB": {"least": -0.04, "most": 1.3, "sum": 11.0}}, "PBEsol+SOC": {"no_result": "It's magnetic in PBEsol, and we added spin–orbit coupling only where there are no moments."}}, "agreement_on_the_conductance_per_area": {"[111]": {"range_across_methods_as_percent_of_their_mean": 33, "it_is": "above the bulk's in every method"}}, "inside_the_wire": {"about": "In r²SCAN. The shares of the conductance along [111] weigh each state by its projections on the atoms' spheres, which favour d orbitals.", "a_bond_joins_atoms_of_the_ideal_cut_within_A": 2.75, "percent_of_the_bulk's_bonds_lost": 25, "mean_change_in_a_bond's_length_percent": -1.0, "widest_distance_across_between_nuclei_A": 9.3, "percent_of_atoms_that_lost_a_bond": 72, "percent_of_the_conductance_on_those": 77}, "structure_in_r²SCAN": {"repeat_A": [[7.5921, 0.0, 0.0]], "currents'_directions": {"[111]": [1.0, 0.0, 0.0]}, "atoms_A": [["Co", 2.147, 4.825, 9.141], ["Co", 4.675, 5.71, 8.837], ["Co", 7.192, 5.478, 9.747], ["Si", 0.389, 5.036, 7.618], ["Si", 5.434, 4.098, 10.283], ["Si", 3.853, 3.548, 8.227], ["Co", 6.121, 3.652, 8.176], ["Si", 2.907, 6.888, 9.784], ["Si", 2.906, 5.926, 7.288], ["Si", 0.373, 3.349, 9.724], ["Si", 6.388, 7.094, 8.182], ["Co", 1.049, 7.076, 8.318], ["Si", 5.475, 5.127, 6.544], ["Si", 1.298, 5.371, 11.255], ["Co", 3.593, 5.301, 11.231], ["Si", 5.423, 6.747, 10.693], ["Si", 2.945, 3.163, 10.755], ["Co", 2.146, 3.721, 6.741], ["Si", 0.448, 7.906, 10.551], ["Co", 2.122, 2.157, 8.842], ["Co", 4.662, 7.308, 6.713], ["Co", 4.696, 8.397, 9.116], ["Co", 7.241, 3.92, 11.929], ["Co", 7.185, 6.68, 5.997], ["Si", 0.394, 2.331, 7.258], ["Co", 4.658, 1.887, 9.642], ["Co", 7.317, 3.93, 5.845], ["Co", 7.147, 6.611, 12.148], ["Si", 2.908, 8.61, 7.643], ["Co", 4.563, 3.048, 6.073], ["Co", 2.126, 7.334, 12.077], ["Si", 5.479, 5.091, 12.864], ["Si", 1.323, 5.419, 5.154], ["Co", 3.618, 5.403, 5.229], ["Co", 4.788, 3.109, 12.083], ["Co", 2.227, 8.921, 9.737], ["Co", 7.193, 1.338, 9.095], ["Co", 2.157, 7.472, 5.853], ["Si", 5.589, 1.506, 7.52], ["Co", 7.145, 9.129, 8.864], ["Co", 1.088, 1.861, 11.26], ["Si", 6.376, 1.802, 11.215], ["Co", 2.043, 3.78, 12.805], ["Si", 0.508, 8.699, 6.766], ["Si", 3.146, 1.493, 6.957], ["Si", 3.792, 8.813, 11.342], ["Co", 6.039, 8.827, 11.17], ["Co", 4.686, 7.196, 12.747], ["Si", 3.144, 5.755, 13.454], ["Si", 5.653, 9.276, 7.167], ["Si", 5.37, 6.694, 4.636], ["Si", 0.753, 5.517, 13.659], ["Si", 2.919, 0.734, 10.511], ["Si", 2.784, 3.436, 4.573]], "their_moments_muB": [0.44, 0.49, 0.57, -0.02, -0.02, 0.0, 0.3, -0.02, -0.01, -0.02, -0.02, 0.41, -0.01, -0.02, 0.41, -0.02, -0.02, -0.07, -0.04, 0.53, 0.0, 0.82, 0.94, -0.04, -0.03, -0.02, 0.86, 0.76, -0.02, -0.83, 0.81, -0.03, -0.01, 0.55, 0.64, 0.24, 1.1, 1.14, 0.0, 1.14, 1.22, -0.04, 1.42, -0.02, 0.02, -0.05, 1.52, 1.02, -0.03, 0.0, 0.02, -0.02, -0.01, -0.06]}, "notes_on_the_results": {"doubts": ["An atom moved by 0.6 Å from the ideal cut, so this has partly rebuilt itself, and may no longer have the named faces or the crystal's packing.", "It has moments in r²SCAN, unlike the bulk in these runs. r²SCAN tends to overestimate a metal's moments, so they may be too large or spurious."]}, "run_times": ["r²SCAN relaxation of a bulk crystal, in VASP, 2 runs (8 atoms): 38 to 70 s each on 16 vCPUs (AMD EPYC).", "r²SCAN bands of a bulk crystal, in VASP (8 atoms): 986 s on 32 vCPUs (Intel Xeon).", "PBEsol relaxation of a bulk crystal, in VASP, 2 runs (8 atoms): 15 to 37 s each on 16 vCPUs (AMD EPYC).", "PBEsol bands of a bulk crystal, in VASP (8 atoms): 560 s on 32 vCPUs (AMD EPYC).", "RPBE relaxation of a bulk crystal, in VASP, 2 runs (8 atoms): 25 to 71 s each on 16 vCPUs (AMD EPYC).", "RPBE bands of a bulk crystal, in VASP (8 atoms): 476 s on 32 vCPUs (Intel Xeon).", "PBEsol bands with spin–orbit coupling of a bulk crystal, in VASP (8 atoms): 2,521 s on 32 vCPUs (AMD EPYC).", "PBEsol relaxation of a wire, in VASP, 2 runs (54 atoms): 1,528 to 2,305 s each on 32 vCPUs (AMD EPYC, Intel Xeon).", "r²SCAN relaxation of a wire, in VASP, 2 runs (54 atoms): 1,945 to 2,078 s each on 32 vCPUs (AMD EPYC).", "r²SCAN single point of a wire, in VASP, 3 runs (54 atoms): 1,430 to 5,932 s each on 32 vCPUs (AMD EPYC).", "r²SCAN relaxation of a wire, in VASP, which ended unfinished, 3 runs (54 atoms): 4,772 to 7,280 s each on 32 vCPUs (AMD EPYC, Intel Xeon).", "r²SCAN bands of a wire, in VASP (54 atoms): 14,124 s on 32 vCPUs (AMD EPYC).", "r²SCAN single point of a bulk crystal, in VASP (8 atoms): 146 s on 16 vCPUs (AMD EPYC).", "PBEsol bands of a wire, in VASP (54 atoms): 10,307 s on 32 vCPUs (AMD EPYC).", "PBEsol single point of a wire, in VASP (54 atoms): 1,716 s on 32 vCPUs (Intel Xeon).", "PBEsol single point of a bulk crystal, in VASP (8 atoms): 75 s on 16 vCPUs (AMD EPYC).", "RPBE bands of a wire, in VASP (54 atoms): 7,934 s on 32 vCPUs (AMD EPYC).", "RPBE single point of a wire, in VASP (54 atoms): 1,441 s on 32 vCPUs (AMD EPYC).", "RPBE single point of a bulk crystal, in VASP (8 atoms): 88 s on 16 vCPUs (AMD EPYC)."]}